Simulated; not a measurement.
{"formula": "C12H15BrN2O2", "space_group": "P2_1/m", "property": "band gap", "method": {"name": "HSE06, without phonons or spin–orbit coupling, but for the values that name the coupling", "program": "dft", "known_error": "In our tests on crystals of molecules or rare-gas atoms, HSE06's gap was 2 to 4.6 eV narrower than our G₀W₀'s and 3.8 narrower than one measured band gap, though 0.3 above one edge of absorption."}, "notes": ["Coordinates of k are in the reciprocal axes of the conventional cell."], "values": {"band_gap_eV": 4.18, "gap_type": "direct", "valence_top_at": "zone-boundary point k = (0.5, 0, −0.5)", "conduction_bottom_at": "zone-boundary point k = (0.5, 0, −0.5)", "least_direct_gap_eV": 4.18, "band_gap_with_spin_orbit_eV": 4.18}, "structure": {"cell": {"a": 9.099, "b": 6.612, "c": 9.294, "beta": 98.6}, "sites": [["C", "2e", 0.0125, 0.25, 0.4943], ["C", "2e", 0.0901, 0.25, 0.1769], ["C", "2e", 0.1564, 0.25, 0.0345], ["C", "2e", 0.1556, 0.25, 0.4507], ["C", "2e", 0.2154, 0.25, 0.308], ["C", "2e", 0.4731, 0.25, 0.1522], ["C", "4f", 0.2522, 0.0608, 0.0272], ["C", "4f", 0.3112, 0.0584, 0.299], ["C", "4f", 0.3775, 0.0604, 0.157], ["H", "2e", 0.0648, 0.25, 0.9434], ["H", "2e", 0.5267, 0.25, 0.0544], ["H", "2e", 0.5612, 0.25, 0.2465], ["H", "4f", 0.0199, 0.1162, 0.1808], ["H", "4f", 0.184, 0.5756, 0.0295], ["H", "4f", 0.2411, 0.5752, 0.3033], ["H", "4f", 0.2981, 0.0589, 0.9248], ["H", "4f", 0.4004, 0.0515, 0.3918], ["H", "4f", 0.4467, 0.5746, 0.1546], ["O", "2e", 0.1617, 0.25, 0.6947], ["O", "2e", 0.3841, 0.25, 0.6093], ["N", "2e", 0.0163, 0.25, 0.6354], ["N", "2e", 0.2497, 0.25, 0.5757], ["Br", "2e", 0.825, 0.25, 0.3809]], "relaxed_in": "r²SCAN+rVV10", "starting_structure": "a measured one from the Crystallography Open Database"}, "ground_state": {"method": "r²SCAN+rVV10", "program": "dft", "energy_above_hull_meV_per_atom": 329, "band_gap_eV": 3.28, "magnetic_order": "none"}, "notes_on_the_results": {"notes": ["The conduction bands are as low at the zone-boundary point k = (0.5, 0, 0), to within 0.01 eV.", "Spin–orbit coupling doesn't change the gap in r²SCAN on this structure, and so is taken not to change HSE06's."]}, "run_times": {"this_property": ["HSE06 single point with band energies (64 atoms, 12 k-points, bands at 6 k-points): 23 s on 16 vCPUs (AMD EPYC).", "r²SCAN single point, 2 runs (64 atoms): 8 s (16 k-points) and 19 s (72 k-points) on 16 vCPUs.", "r²SCAN single point with band energies, 2 runs (64 atoms, 16 k-points): 12 s (bands at 36 k-points) and 22 s (bands at 73 k-points) on 16 vCPUs (AMD EPYC).", "r²SCAN+SOC single point with band energies (64 atoms, 16 k-points, with a search for the band edges over many further k-points): 19 s on 16 vCPUs (AMD EPYC).", "Together these used 27 vCPU-minutes.", "Of these, the runs added for a study of the band edges with spin–orbit coupling (methods run: r²SCAN, r²SCAN+SOC) used 21 vCPU-minutes.", "A calculation may also rest on runs that weren't added for it."]}}